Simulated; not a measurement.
{"formula": "Ta5Mo4Mn", "space_group": "P4/mmm", "property": "orbital make-up of the electronic states", "method": {"name": "r²SCAN, with Löwdin's projections of the states", "program": "our DFT code", "known_error": "In our tests on 61 crystals, our DFT code and VASP agreed within 0.05 eV on a centre and 1 point on a share nine times in ten, but another choice of orbitals often changes a share by 10 to 60% of itself, and typically moves a centre by 0.1 eV, or by 0.3 for an early metal's d and 0.7 for a metal's p."}, "notes": ["Our DFT code projects the states on free atoms' orbitals, made orthogonal by Löwdin's method, and our own script averages over energy, so counts and shares are approximate.", "A shell's centre is the mean energy of the middle 80% of its filled states, over all its element's atoms, and its marks are the means around their 10% and 90% points. Its count includes its share of the bonds, so a formally empty shell has one too.", "Energies are from the Fermi level, and states are counted down to −12 eV, or −17 for Ta 5d and Mo 4d. A shell may have gaps between its marks, so its centre is a mean and needn't be a level. Weight in a distant band can pull a mark far out, and the centre too.", "Densities of states are of both spins, and are converged to about 5%, except beside narrow peaks and in dips. Those at the Fermi level are averaged over about 0.1 eV, so beside a steep edge they take in its tail.", "The rest of the states lies in shells that aren't named, such as most elements' outer s, or in no orbital, as between the atoms. Most metals' empty p shells aren't projected on, so their neighbours' counts and shares take in part of that weight.", "These states are calculated without spin–orbit coupling, which would split Ta 5d."], "structure": {"cell": {"a": 3.184, "c": 15.96}, "sites": [["Ta", "1a", 0, 0, 0], ["Ta", "2g", 0, 0, 0.2037], ["Ta", "2g", 0, 0, 0.4061], ["Mo", "2h", 0.5, 0.5, 0.1016], ["Mo", "2h", 0.5, 0.5, 0.3047], ["Mn", "1d", 0.5, 0.5, 0.5]], "relaxed_in": "r²SCAN", "starting_structure": "a calculated one from the Alexandria database"}, "values": {"filled_shells": {"Ta 5d": {"electrons_per_atom": 3.9, "centre_eV": -2.2, "lower_mark_eV": -4.1, "upper_mark_eV": -0.6}, "Mo 4d": {"electrons_per_atom": 5.3, "centre_eV": -2.06, "lower_mark_eV": -4.0, "upper_mark_eV": -0.5}, "Mn 3d": {"electrons_per_atom": 5.9, "centre_eV": -1.61, "lower_mark_eV": -3.3, "upper_mark_eV": -0.6}}, "states_at_the_fermi_level_per_eV_per_atom": 0.52, "mean_states_per_eV_per_atom_in_ranges_from_the_fermi_level": {"−1.5 to 0 eV": 1.28, "−0.3 to 0 eV": 0.68, "0 to 0.3 eV": 0.51, "0 to 1.5 eV": 0.52}, "shares_at_the_fermi_level_percent": {"Mo 4d": 41, "Ta 5d": 29, "Mn 3d": 10, "the rest": 20}, "states_at_the_fermi_level_per_eV_per_atom_of_its_element": {"Ta 5d": 0.3, "Mo 4d": 0.53, "Mn 3d": 0.53}}, "ground_state": {"method": "r²SCAN", "program": "our DFT code", "energy_above_hull_meV_per_atom": 27, "magnetic_order": "none"}, "notes_on_the_results": {"notes": ["Within 1.5 eV of the Fermi level the density of states, per eV and atom and averaged over about 0.1 eV, is highest (1.83) at −0.85 eV. It stays above half of that from −2.43 to −0.33 eV, which reaches beyond those 1.5 eV. Within 1.5 eV of the Fermi level it is lowest (0.32) at +0.90 eV."]}, "run_times": {"this_property": ["Our DFT code, r²SCAN single point with density of states (10 atoms, 363 k-points, 2,205-point k-mesh for the density of states): 22 s on 16 vCPUs (Intel Xeon)."]}}